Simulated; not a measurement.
{"material": "amorphous Si₆₃Ge₂₅Zr₁₂ oxide", "nominal_atomic_percent": {"Ge": 8.33, "O": 66.67, "Si": 21.0, "Zr": 4.0}, "how_its_cells_were_made": "The learned potential PET-MAD-S 1.6 cooled 6 melts of about 100 atoms (starting temperature 4100 to 4300 K) at 91 to 95 K/ps, with its pressure corrected to DFT's, to 45% of their starting temperature, and then to 300 K in a few ps. VASP, in r²SCAN+rVV10 without spin, then relaxed each glass's atoms and volume at 0 K. Springs kept the hot anions from pairing. So fast a quench leaves more disorder than a real glass has, and the composition may really crystallise or unmix.", "cell": "Number 4 of 6. One cell's values scatter about the glass's.", "atoms_in_the_cell": {"Ge": 8, "O": 66, "Si": 21, "Zr": 4}, "structure": {"method": "A learned potential's quench, last relaxed in r²SCAN+rVV10 by our DFT code.", "cubic_cell_side_angstrom": 11.096, "positions_angstrom": {"Ge": [[2.54, 4.0, 3.03], [6.53, 0.28, 9.47], [4.98, 1.31, 0.89], [0.56, 10.64, 9.98], [2.89, 10.05, 1.23], [6.13, 3.42, 8.73], [10.76, 2.94, 3.24], [10.67, 6.48, 8.09]], "O": [[9.89, 0.21, 6.36], [10.35, 7.66, 1.24], [6.63, 9.42, 9.43], [9.48, 5.34, 0.42], [10.07, 7.03, 9.63], [8.26, 0.21, 9.81], [3.01, 10.77, 6.76], [7.28, 4.21, 1.11], [4.41, 2.73, 0.05], [5.01, 7.34, 10.07], [4.59, 0.32, 4.25], [6.57, 2.07, 9.66], [0.24, 1.21, 10.46], [8.23, 9.81, 3.5], [0.84, 10.57, 8.28], [1.31, 9.24, 5.16], [8.16, 9.28, 0.69], [8.05, 4.46, 5.31], [3.76, 7.22, 5.6], [1.64, 9.89, 0.02], [0.98, 3.93, 3.8], [5.58, 11.08, 10.95], [2.43, 7.41, 9.62], [9.41, 3.88, 2.67], [2.4, 4.01, 1.32], [5.49, 0.25, 8.02], [0.88, 5.98, 0.01], [10.23, 9.67, 10.17], [6.19, 1.41, 2.14], [7.13, 7.01, 8.67], [5.67, 8.52, 7.05], [5.42, 3.98, 5.39], [3.11, 4.89, 10.14], [10.12, 8.24, 4.53], [9.68, 2.9, 6.83], [2.91, 0.97, 8.73], [3.17, 5.5, 3.67], [9.55, 5.5, 7.21], [6.44, 5.22, 3.3], [2.53, 9.44, 2.8], [1.24, 6.6, 5.13], [3.8, 9.54, 8.99], [9.59, 0.18, 1.02], [3.46, 0.57, 1.4], [3.93, 8.83, 0.44], [7.16, 0.03, 5.35], [5.75, 9.51, 2.28], [2.0, 0.58, 4.26], [5.93, 4.84, 9.77], [7.46, 3.96, 7.76], [4.76, 5.05, 1.23], [4.64, 3.32, 7.83], [6.33, 6.46, 5.57], [0.92, 1.63, 6.75], [3.53, 2.59, 3.33], [3.5, 2.18, 5.84], [2.99, 4.74, 6.16], [8.23, 8.99, 7.25], [9.35, 2.72, 0.31], [1.03, 5.56, 8.48], [11.03, 7.83, 7.02], [10.35, 1.9, 4.54], [0.11, 10.28, 3.05], [4.83, 6.16, 7.74], [0.23, 1.96, 1.91], [6.64, 6.86, 1.22]], "Si": [[3.42, 1.38, 4.43], [2.75, 6.01, 5.16], [6.28, 5.35, 1.7], [3.71, 4.15, 0.38], [10.49, 1.68, 6.14], [1.52, 10.19, 3.86], [8.97, 10.35, 10.88], [0.37, 7.94, 5.45], [8.87, 4.04, 1.13], [3.95, 10.91, 8.11], [6.97, 8.54, 8.09], [5.13, 7.12, 6.44], [1.82, 0.55, 7.53], [3.68, 8.31, 9.98], [10.41, 1.56, 0.65], [5.75, 6.26, 9.07], [1.87, 5.89, 9.84], [10.45, 6.56, 0.07], [4.15, 3.59, 6.32], [8.7, 4.19, 6.78], [6.57, 5.0, 4.88]], "Zr": [[9.78, 9.06, 2.55], [6.35, 11.0, 3.49], [6.2, 8.68, 0.62], [8.68, 9.99, 5.6]]}}, "density": {"method": "The volume that VASP's r²SCAN+rVV10 gave after the learned potential's quench.", "known_error": "It was 4% from the measured density (root mean square) in 45 oxide glasses and dense films.", "g_per_cm3": 3.15}, "thermal_conductivity": {"method": "Calculated by the harmonic theory of Allen and Feldman, in r²SCAN+rVV10 without spin, by our plane-wave PAW DFT code. That relaxed the cell's atoms again at its volume, to 0.003 eV/Å, and found its force constants by perturbation theory, at 500 eV and Γ. They were interpolated to 4×4×4 wavevectors, with the long-ranged forces of the Born charges. A mode's diffusivity sums its couplings to the others by the heat flux, and we gave that sum's delta function a Gaussian's standard deviation of 1.4 meV, which is four spacings of the lower half of the modes. The modes have Bose–Einstein statistics, and the structure is frozen at every temperature. Anharmonicity, the long free paths of sound waves, any electrons' heat and a film's interfaces are left out.", "known_error": "It usually reads low, and it failed its check on films. For about 55 bulk oxide glasses at room temperature, it gave a median 0.8 of the measured value, and 0.65 to 1.1 for eight in ten. About a quarter of those were measured as diffusivities, which we multiplied by our own heat capacities. For 19 oxide and nitride films the median was 0.8 too, but that range was 0.5 to 1.6, and it predicted the changes between one laboratory's films no better than assuming none. In–Zn and In–Ga–Zn oxides read 0.45 to 0.75, and no oxide of Hf or Zr could be checked. Other temperatures are nearly unchecked, and the cold values can be much lower still, as Si₃N₄'s was at 100 K.", "cautions": ["Some of these results are doubtful; see the notes after them."], "at_300_k_w_per_m_k": 0.755, "along_x_y_and_z_at_300_k_w_per_m_k": [0.768, 0.807, 0.691], "by_temperature_w_per_m_k": {"100 K": 0.42, "150 K": 0.554, "200 K": 0.643, "250 K": 0.706, "300 K": 0.755, "400 K": 0.823, "500 K": 0.867, "600 K": 0.895}, "notes_on_the_results": {"cautions": ["In this cell, some interpolated modes away from Γ are imaginary, and are left out.", "In this cell, halving or doubling the Gaussian changes the value at 100 K by 16%."]}}, "dielectric_response": {"method": "Perturbation theory in r²SCAN+rVV10 by our DFT code, on a shifted 2×2×2 mesh, with the ions' part from the harmonic modes at Γ. One soft mode can dominate that part in a cell.", "known_error": "These weren't themselves checked against measurements. In 356 oxide cells both constants were a median 2% above those of a method in VASP, whose static constant erred by about 25% against measured oxides. That one was 1.6 to 1.8 times too high for five of nine films with much La or Zr, and only 0.4 to 0.6 of the four highest measured constants, those of Nb₂O₅, SrTa₂O₆, LaLuO₃ and a bismuth borate.", "electronic_dielectric_constant": 2.62, "static_dielectric_constant": 5.7, "mean_born_charges_e": {"Ge": 3.34, "O": -1.74, "Si": 3.35, "Zr": 4.38}}, "run_times": ["r²SCAN+rVV10 relaxation, perturbation theory with a field and Allen–Feldman sums in our DFT code (99 atoms): 507 s on 16 vCPUs (AMD EPYC)."]}